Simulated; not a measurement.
{"formula": "FeCl3", "space_group": "R-3", "property": "Bader charges", "method": {"name": "r²SCAN+U+rVV10 (U = 2.5 eV on Fe), with Bader's analysis of the density", "program": "our DFT code", "known_error": "In our tests on over 100 crystals, our DFT code's and VASP's mean charges of an element differed by 0.01 e in the median, and by about 0.3 e at most, in perchlorates, where our DFT code's match a calculation with all the electrons."}, "notes": ["A Bader charge is not an oxidation state: in a salt it's usually smaller, and in an alloy it also counts how the atoms share the space.", "Our own script averages the atoms' charges, and gives any maximum of the density on a bond between two like atoms of a non-metal or metalloid to those atoms.", "The remaining notes are on the crystal's structure and ground state.", "In our tests on five chlorides and bromides, the gap in r²SCAN with a U was up to 1.5 eV too narrow.", "r²SCAN+U+rVV10 can choose the wrong magnetic order, or give one to a crystal that really has none."], "structure": {"cell": {"a": 6.071, "c": 17.353}, "sites": [["Fe", "6c", 0, 0, 0.1665], ["Cl", "18f", 0.0006, 0.3556, 0.4212]], "relaxed_in": "r²SCAN+U+rVV10 (U = 2.5 eV on Fe)", "starting_structure": "a measured one from the Crystallography Open Database"}, "values": {"mean_charges_e": {"Fe": 1.68, "Cl": -0.56}, "mean_basin_volumes_Å3": {"Fe": 9.1, "Cl": 27.7}}, "ground_state": {"method": "r²SCAN+U+rVV10", "program": "our DFT code", "energy_above_hull_meV_per_atom": 0, "magnetic_order": "antiferromagnetic"}, "run_times": {"this_property": ["Our DFT code, r²SCAN+U+rVV10 single point with Bader charges (16 atoms, 108 k-points, spin-polarised): 22 s on 16 vCPUs (AMD EPYC)."]}}